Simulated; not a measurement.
{"formula": "NaCuTiS3", "space_group": "Pnma", "property": "point defect", "of": {"defect": "Cu on Ti's site"}, "method": {"name": "r²SCAN supercell at one k-point, searched from several starting structures in PBEsol, corrected for its size, and set against HSE06's band edges", "program": "VASP 6.6.1, with our DFT code for the band edges and the permittivity, and pydefect 0.10.1 for the correction"}, "notes": ["Charges from +1 to −3 were calculated, in a supercell of 72 atoms whose images lie 9.6 Å apart. There, at one mean-value k-point, away from Γ, VASP relaxed 15 defect structures with PBEsol, and then, with r²SCAN, the best at each charge that the defect held. A relaxation stops, often at its first step in the second functional, once it is predicted to gain under 4 meV more in the first or 8 meV in the second, and that gain is counted. One that runs out of steps may have up to 50 meV left. The size correction (after Kumagai and Oba) uses a static permittivity of 10 to 74 by axis, from our DFT code's perturbation theory with r²SCAN. That functional gives this crystal a direct gap of only 0.29 eV, so the permittivity is a rough one, from a coarse k-mesh that avoids the points of high symmetry.", "Each charge's spin was chosen at a k-point that splits degenerate levels, and in PBEsol unless another came close there, so a higher one may be the true one. Only the nearest neighbours are listed, so longer bonds may be left out.", "The remaining notes are on the crystal's structure and ground state.", "r²SCAN puts Cu's and Ag's filled d levels too high, so such a compound's gap is typically 0.6 to 1.1 eV too narrow, and can close."], "structure": {"cell": {"a": 12.886, "b": 3.572, "c": 9.587}, "sites": [["Na", "4c", 0.234, 0.25, 0.0421], ["Cu", "4c", 0.4885, 0.25, 0.5947], ["Ti", "4c", 0.0116, 0.25, 0.3258], ["S", "4c", 0.0948, 0.25, 0.5653], ["S", "4c", 0.3665, 0.25, 0.761], ["S", "4c", 0.401, 0.25, 0.3728]], "relaxed_in": "r²SCAN", "starting_structure": "a calculated one from the Materials Project"}, "values": {"host_band_gap_eV": 0.96, "stable_charges": null, "transition_levels": [{"charges": "+1/0", "above_valence_band_eV": null, "below_conduction_band_eV": null}, {"charges": "0/-1", "above_valence_band_eV": null, "below_conduction_band_eV": null}, {"charges": "-1/-2", "above_valence_band_eV": null, "below_conduction_band_eV": null}], "formation_energy_with_fermi_level_at_valence_band_top_eV": {"+1": null, "0": null, "-1": null, "-2": 2.15}, "formation_energy_with_fermi_level_in_mid_gap_eV": null, "growth_for_these_energies": {"favours_the_defect": "most", "chemical_potentials_from_elements_at_0_K_eV": {"Cu": -0.58, "Ti": -4.74}, "in_equilibrium_with": ["solid Na₂TiS₃ (structure by analogy)", "solid CuS from our own calculations"]}, "opposite_growth": {"chemical_potentials_from_elements_at_0_K_eV": {"Cu": 0.0, "Ti": -2.7}, "in_equilibrium_with": ["elemental Cu", "solid Na₂Ti₃S₆ from Alexandria"], "adds_to_formation_energy_eV": 1.45}, "unpaired_electrons": {"+1": null, "0": 1, "-1": null, "-2": 1}}, "ground_state": {"method": "r²SCAN", "program": "our DFT code", "energy_above_hull_meV_per_atom": 0, "magnetic_order": "none"}, "notes_on_the_results": {"notes": ["Aligned by the mean electrostatic potential, HSE06's valence-band top lies 0.42 eV below r²SCAN's, and its conduction-band bottom 0.24 eV above r²SCAN's, whose gap is 0.29 eV with the supercell's settings. Unless it is said below, a deep level stays put while those edges move, so its depth changes by that edge's shift.", "At a charge of −2, with one unpaired electron, it has 5 S at 2.38 to 2.46 Å and 1 Cu at 2.92 Å, where Ti had 6 S at 2.38 to 2.53 Å and 2 Cu at 2.85 Å (of which 1 Cu is now 3.08 Å away and 1 S is now 3.07 Å away), and lies 0.3 Å off the site. At a charge of −1, with two unpaired electrons and 33% of the atoms' spin on one Cu and one S, it has 5 S at 2.37 to 2.46 Å and 1 Cu at 2.95 Å, where Ti had 6 S at 2.38 to 2.53 Å and 2 Cu at 2.85 Å (of which 1 Cu is now 3.12 Å away and 1 S is now 3.09 Å away), and lies 0.3 Å off the site. At a charge of 0, with one unpaired electron and 57% of the atoms' spin on four Cu and two S, it has 5 S at 2.30 to 2.53 Å and 1 Cu at 2.95 Å, where Ti had 6 S at 2.38 to 2.53 Å and 2 Cu at 2.85 Å (of which 1 Cu is now 3.09 Å away and 1 S is now 3.04 Å away), and lies 0.3 Å off the site. At a charge of +1, it has 5 S at 2.29 to 2.57 Å and 1 Cu at 2.98 Å, where Ti had 6 S at 2.38 to 2.53 Å and 2 Cu at 2.85 Å (of which 1 Cu is now 3.08 Å away and 1 S is now 3.01 Å away), and lies 0.3 Å off the site.", "The following capture's numbers are only for information, and aren't settled, since the energy of one of its two charges isn't. At a charge of 0 the defect can capture an electron from the conduction-band bottom, which frees 0.62 eV. The atoms then move, by 1.9 amu^½ Å in mass-weighted distance, and give 0.27 eV to phonons, so the emission peaks at 0.35 eV. Of that relaxation, 0.13 eV is the correction for the cell's size, mostly for the ions' polarisation beyond it. The motion and its forces are only those within the cell. By the forces that set off that motion, the phonons' mean energy is 27 meV, and so the Huang–Rhys factor is 10. That makes the band 0.20 eV wide at half its height in the cold, and 0.29 eV at 300 K. The two states' parabolas cross 0.12 eV up, which is the classical barrier to capture without light. Any error in HSE06's gap passes into these energies. Stiff modes rule the phonons' mean energy, so the Huang–Rhys factor is a lower bound. This isn't the light of a transition within Cu's own d or f shells, which wasn't calculated. In our tests in GaN, this method's emission peaks were 0.15 to 0.9 eV too low.", "Where Cu has a partly filled d or f shell, its levels are less sure, since r²SCAN misplaces such a shell. The spin isn't settled, since with no unpaired electrons the charge of −1 lies only about 0.08 eV higher than with two. Not every starting structure settled in the search for a distortion that traps a hole at a charge of −3, so a lower state at a charge of −2 may have been missed.", "This method gives each carrier all of its band edge's move from r²SCAN to HSE06, or none of it, though a carrier may really take a part. Carriers that several atoms near the defect share are given none, which may leave the calculated state too low at a charge of +1, 0 and −1. Carriers in a wide orbital are given all of it, which raises the calculated state by 0.5 eV at a charge of −3, and may be too much. So the energy at a charge of +1, 0, −1 or −3 turns on that, and isn't settled. That leaves the list of stable charges and the levels (+1/0), (0/−1) and (−1/−2) unsettled.", "With two or more holes, this defect may have a lower structure than the search found, since the atoms around it can then bond or move in more ways than were tried. So the values that this is likeliest to change aren't given, and the others are for the structures that were found."], "on_the_method": {"known_error": "This sort of defect wasn't checked systematically, but donors' levels deeper than 0.1 eV were 0.4 eV from measured ones on average, and anion vacancies' 0.6 eV; formation energies were 0.5 eV off for Schottky and Frenkel pairs, nearly all in halides, and a like calculation of neutral oxygen vacancies was 0.8 eV off."}}, "run_times": {"this_property": ["Our DFT code, r²SCAN single point (24 atoms, 20 k-points): 12 s on 4 vCPUs (AMD EPYC).", "Our DFT code, HSE06 single point with band energies, 2 runs (24 atoms, 48 k-points): 2.6 min (bands at 1 k-point) and 3.3 min (bands at 5 k-points) on 32 vCPUs (AMD EPYC).", "Our DFT code, HSE06 single point (24 atoms, 48 k-points): 2.5 min on 32 vCPUs (AMD EPYC).", "Our DFT code, r²SCAN single point with band energies (24 atoms, 48 k-points, bands at 4 k-points): 13 s on 4 vCPUs (AMD EPYC).", "Our DFT code, r²SCAN DFPT permittivity and Born charges with their ground state (24 atoms, 24 k-points): 6.5 min on 16 vCPUs (AMD EPYC).", "Our DFT code, r²SCAN DFPT Γ-point phonons with their ground state (24 atoms, 24 k-points): 51 min on 16 vCPUs (AMD EPYC).", "pydefect, finite-size charge corrections, 20 runs: 2 to 4 s each on 4 vCPUs, summing to 62 s.", "Its runs, timed or not, include those on the perfect crystal, and any on an element, but not those behind its hull of competing phases."]}}